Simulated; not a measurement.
{"material": "amorphous Al₈₀B₂₀ oxide", "family": "silicate glasses and oxynitrides", "design": {"base": "Al", "second": "B", "second_percent": 20, "third": null, "third_percent": 0, "fourth": null, "fourth_percent": 0, "nitrogen": 0}, "nominal_atomic_percent": {"Al": 32.0, "B": 8.0, "O": 60.0}, "method": "One cell of this glass, which learned potentials quenched from the melt and DFT then relaxed. One cell's values scatter about the glass's. Springs kept the hot anions from pairing. So fast a quench leaves more disorder than a real glass has, and the composition may really crystallise or unmix. VASP then calculated the cells in r²SCAN+rVV10 at one k-point, without spin. A cell counts as relaxed if no force is over 0.15 eV/Å. A learned potential proposes how the ions follow a strain or a field, and directions in which it slides are pinned. That can leave one cell's modulus a fifth too high. The moduli are Voigt's averages, an upper bound. Neighbours are counted within 1.32 times the cation's usual distance to its three nearest anions, and their means are over the cations. The mean bond length averages each kind of bond's median. The formation energy is from the elements' crystals and molecules, whose runs had their own cutoff and k-meshes, with no correction. The electrons' responses are plain r²SCAN's. The spectrum is of independent electrons on a finer mesh, with the empty bands raised by HSE06's shift. Tauc's line is fitted where α is 30,000 to 200,000 per cm, and no gap is given where it ends well below the cells' lowest transitions. The index is at 633 nm, from ε∞ in a finite field, with that spectrum's dispersion.", "check_against_measurements": {"summary": "Against measurements on dense films and bulk glasses of oxides and oxynitrides, this method's mean error, and its root-mean-square error in a change, were: density 1% low and 5% (45 cases); Young's modulus 18% low and 21% (29 cases); index 1% high and 3% (34 cases); dielectric constant κ 3% low and 37% (76 cases); Tauc gap 13% low and 23% (31 cases, and 1 with no value). Over amorphous materials of all sorts, they were 1% high and 2% for 50 bond lengths, and 1% high and 13% for 53 coordination numbers. No formation energy or thermal conductivity was compared.", "properties": {"density": {"bar": "met", "least_change_taken_as_resolved": "12%"}, "Young's modulus": {"bar": "missed, with an error in a change of 21% (23% among films), against a bar of 11% and 64% for predicting no change", "least_change_taken_as_resolved": "26%"}, "refractive index": {"bar": "missed, with an error in a change of 4.1% among films, against a bar of 3.5% and 19% for predicting no change", "least_change_taken_as_resolved": "7%"}, "dielectric constant κ": {"bar": "missed, with an error in a change of 37% (45% among films), against a bar of 15% and 90% for predicting no change", "least_change_taken_as_resolved": "45%"}, "Tauc gap": {"bar": "missed, with an error in a change of 23%, against a bar of 9% and 39% for predicting no change", "least_change_taken_as_resolved": "26%"}, "mean bond length": {"bar": "missed, with an error in a change of 2.7% among films, against a bar of 2% and 22% for predicting no change", "least_change_taken_as_resolved": "4%"}, "mean coordination number": {"bar": "missed, with an error in a change of 13% (15% among films), against a bar of 10% and 69% for predicting no change", "least_change_taken_as_resolved": "17%"}}}, "atoms_in_the_cell": {"Al": 32, "B": 8, "O": 60}, "density_g_per_cm3": 2.941, "youngs_modulus_gpa": 139.155, "mean_coordination": 4.325, "mean_bond_length_angstrom": 1.748, "formation_energy_ev_per_atom": -3.086, "static_dielectric_constant": 7.433, "refractive_index": 1.639, "tauc_gap_ev": 6.014, "bulk_modulus_gpa": 94.989, "shear_modulus_gpa": 55.403, "electronic_dielectric_constant": 2.65, "hse06_gap_between_levels_at_gamma_ev": 5.475, "failures": [], "structure_from_the_learned_potential": {"cubic_cell_side_angstrom": 10.251, "positions_angstrom": {"Al": [[5.208, 5.799, 2.913], [3.036, 2.412, 6.597], [7.79, 1.133, 5.343], [5.954, 7.646, 8.022], [3.311, 2.067, 3.987], [9.509, 1.245, 8.574], [6.723, 10.241, 9.588], [8.017, 6.162, 6.169], [0.301, 4.27, 7.352], [2.591, 8.249, 10.167], [4.512, 2.275, 9.004], [1.78, 8.191, 4.159], [8.958, 8.665, 9.79], [5.703, 8.106, 0.826], [7.6, 5.892, 9.406], [7.8, 7.096, 3.015], [1.219, 9.809, 8.367], [4.24, 9.692, 7.431], [5.065, 4.562, 5.333], [3.724, 0.476, 1.254], [0.726, 0.391, 0.989], [6.01, 0.392, 2.757], [3.658, 6.949, 5.731], [0.556, 0.688, 5.397], [4.492, 5.676, 10.134], [10.021, 2.603, 3.288], [6.871, 3.028, 3.107], [4.378, 3.328, 1.304], [9.023, 8.553, 4.911], [6.902, 3.098, 0.006], [7.715, 3.688, 6.949], [0.305, 6.442, 9.268]], "B": [[3.65, 4.806, 7.784], [4.624, 9.339, 4.667], [9.083, 3.569, 9.12], [0.708, 6.854, 6.419], [8.387, 4.733, 1.919], [1.558, 6.396, 1.707], [1.881, 4.092, 2.74], [8.613, 9.607, 2.049]], "O": [[3.68, 1.136, 7.799], [1.814, 7.083, 5.624], [5.19, 3.88, 9.948], [4.591, 7.807, 6.943], [8.401, 10.189, 8.93], [6.063, 4.436, 3.675], [2.301, 9.703, 0.984], [9.75, 7.315, 6.047], [0.713, 0.817, 9.546], [5.603, 9.244, 3.744], [0.855, 6.093, 7.555], [3.312, 5.536, 8.868], [6.024, 2.569, 1.653], [6.24, 7.046, 2.195], [5.276, 9.892, 1.054], [9.487, 1.715, 4.726], [0.592, 1.494, 2.256], [2.799, 9.046, 8.543], [7.735, 7.118, 4.739], [8.965, 6.85, 9.926], [4.396, 6.049, 4.399], [0.509, 9.323, 4.576], [8.545, 3.484, 2.634], [8.211, 9.789, 5.711], [8.86, 5.849, 2.459], [0.359, 0.437, 7.133], [1.638, 3.391, 6.853], [4.065, 7.502, 0.456], [10.103, 4.597, 9.202], [3.471, 8.485, 4.541], [7.513, 6.916, 7.708], [9.629, 9.465, 1.087], [3.037, 3.293, 2.668], [0.331, 8.393, 8.96], [1.709, 5.051, 1.775], [4.148, 0.987, 2.886], [4.374, 5.128, 1.567], [9.434, 2.851, 7.864], [1.47, 6.881, 0.367], [6.582, 4.893, 6.226], [5.944, 6.566, 9.552], [6.169, 1.649, 9.39], [4.011, 3.481, 7.811], [8.649, 8.637, 3.047], [8.717, 2.554, 10.036], [7.235, 8.664, 0.15], [4.153, 3.005, 5.217], [3.637, 1.967, 0.331], [9.082, 4.75, 6.39], [2.186, 1.365, 5.152], [7.668, 0.279, 1.972], [7.216, 2.124, 6.596], [4.634, 10.132, 5.752], [7.573, 4.715, 0.818], [0.958, 3.817, 3.659], [1.574, 7.27, 2.72], [7.673, 4.223, 8.717], [6.729, 1.558, 3.982], [5.667, 9.343, 8.485], [3.831, 5.349, 6.55]]}}, "structure_relaxed_by_dft": {"cubic_cell_side_angstrom": 10.255, "positions_angstrom": {"Al": [[5.199, 5.806, 2.912], [3.054, 2.413, 6.606], [7.784, 1.128, 5.353], [5.949, 7.64, 8.025], [3.315, 2.069, 3.991], [9.51, 1.254, 8.598], [6.727, 10.24, 9.585], [8.026, 6.169, 6.168], [0.31, 4.271, 7.356], [2.601, 8.252, 10.169], [4.521, 2.278, 9.007], [1.779, 8.201, 4.153], [8.959, 8.664, 9.789], [5.705, 8.117, 0.839], [7.598, 5.89, 9.41], [7.806, 7.097, 3.011], [1.216, 9.81, 8.369], [4.247, 9.692, 7.43], [5.068, 4.57, 5.333], [3.729, 0.481, 1.256], [0.731, 0.387, 0.998], [6.015, 0.395, 2.758], [3.652, 6.954, 5.732], [0.563, 0.693, 5.405], [4.493, 5.682, 10.139], [10.013, 2.598, 3.296], [6.87, 3.029, 3.114], [4.374, 3.333, 1.307], [9.017, 8.558, 4.91], [6.902, 3.098, 0.009], [7.727, 3.688, 6.948], [0.309, 6.449, 9.27]], "B": [[3.653, 4.804, 7.787], [4.631, 9.341, 4.663], [9.085, 3.572, 9.124], [0.703, 6.865, 6.421], [8.396, 4.733, 1.914], [1.554, 6.401, 1.704], [1.87, 4.092, 2.737], [8.617, 9.616, 2.05]], "O": [[3.69, 1.135, 7.806], [1.813, 7.103, 5.629], [5.198, 3.884, 9.955], [4.587, 7.813, 6.944], [8.404, 10.193, 8.932], [6.058, 4.442, 3.67], [2.308, 9.709, 0.981], [9.744, 7.324, 6.047], [0.714, 0.811, 9.556], [5.608, 9.242, 3.733], [0.849, 6.101, 7.558], [3.306, 5.524, 8.881], [6.024, 2.577, 1.658], [6.245, 7.041, 2.191], [5.281, 9.902, 1.05], [9.485, 1.711, 4.74], [0.588, 1.487, 2.27], [2.801, 9.049, 8.544], [7.738, 7.111, 4.733], [8.966, 6.847, 9.919], [4.392, 6.054, 4.4], [0.505, 9.333, 4.584], [8.543, 3.481, 2.637], [8.179, 9.78, 5.706], [8.87, 5.853, 2.451], [0.361, 0.436, 7.136], [1.665, 3.406, 6.875], [4.072, 7.506, 0.463], [10.11, 4.602, 9.204], [3.467, 8.494, 4.536], [7.508, 6.906, 7.71], [9.633, 9.47, 1.08], [3.034, 3.293, 2.672], [0.326, 8.396, 8.957], [1.694, 5.052, 1.77], [4.156, 0.992, 2.889], [4.363, 5.133, 1.567], [9.445, 2.851, 7.864], [1.474, 6.889, 0.362], [6.594, 4.888, 6.217], [5.943, 6.561, 9.549], [6.175, 1.648, 9.398], [4.039, 3.481, 7.809], [8.655, 8.64, 3.046], [8.72, 2.544, 10.039], [7.24, 8.664, 0.156], [4.158, 3.012, 5.216], [3.642, 1.97, 0.331], [9.092, 4.756, 6.394], [2.189, 1.376, 5.162], [7.668, 0.285, 1.974], [7.217, 2.124, 6.605], [4.642, 10.131, 5.754], [7.579, 4.712, 0.809], [0.941, 3.818, 3.658], [1.576, 7.272, 2.722], [7.678, 4.218, 8.718], [6.733, 1.557, 3.986], [5.662, 9.337, 8.496], [3.84, 5.358, 6.554]]}}, "run_times": ["melt and quench on the learned potential PET-MAD-S 1.6, 4 runs (100 atoms): 6,317 to 7,640 s each on 4 vCPUs (AMD EPYC).", "r²SCAN+rVV10 relaxation in VASP, 6 runs (100 atoms): 160 to 390 s each on 16 vCPUs (AMD EPYC, Intel Xeon).", "r²SCAN response to a field in VASP, 4 runs (100 atoms): 339 to 962 s each on 16 vCPUs (AMD EPYC, Intel Xeon).", "r²SCAN+rVV10 force constants in VASP, 4 runs (100 atoms): 320 to 646 s each on 16 vCPUs (AMD EPYC, Intel Xeon).", "r²SCAN+rVV10 elastic constants in VASP, 6 runs (100 atoms): 412 to 777 s each on 16 vCPUs (AMD EPYC, Intel Xeon).", "HSE06 levels in VASP, 4 runs (100 atoms): 80 to 112 s each on 16 vCPUs (AMD EPYC, Intel Xeon).", "r²SCAN optical spectrum in VASP, 4 runs (100 atoms): 233 to 402 s each on 16 vCPUs (AMD EPYC, Intel Xeon).", "melt and quench on the learned potential PET-MAD-S 1.6 (with VASP's single points, to correct its pressure), 2 runs (100 atoms): 4,988 to 5,080 s each on 4 vCPUs (Intel Xeon)."]}